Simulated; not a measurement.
{"formula": "La2Pd2Zn3", "space_group": "C2/m", "property": "Bader charges", "method": {"name": "r²SCAN, with Bader's analysis of the density", "program": "our DFT code", "known_error": "In our tests on over 100 crystals, our DFT code's and VASP's mean charges of an element differed by 0.01 e in the median, and by about 0.3 e at most, in perchlorates, where our DFT code's match a calculation with all the electrons."}, "notes": ["Sites are numbered by element in the order of the structure's list, and are given only where an element's atoms differ by 0.05 e or more.", "A Bader charge is not an oxidation state: in a salt it's usually smaller, and in an alloy it also counts how the atoms share the space.", "Our own script averages the atoms' charges, and gives any maximum of the density on a bond between two like atoms of a non-metal or metalloid to those atoms.", "Electrons between the atoms, as in an electride, count as an atom's unless the density has a maximum there."], "structure": {"cell": {"a": 10.3, "b": 4.208, "c": 7.407, "beta": 114.68}, "sites": [["La", "4i", 0.3597, 0, 0.2408], ["Pd", "4i", 0.3678, 0, 0.795], ["Zn", "2a", 0, 0, 0], ["Zn", "4i", 0.1402, 0, 0.4353]], "relaxed_in": "r²SCAN", "starting_structure": "a calculated one from the Alexandria database"}, "values": {"mean_charges_e": {"La": 1.35, "Pd": -1.08, "Zn": -0.18}, "charges_of_unlike_sites_e": {"Zn1": -0.09, "Zn2": -0.22}, "mean_basin_volumes_Å3": {"La": 23.4, "Pd": 22.5, "Zn": 18.0}}, "ground_state": {"method": "r²SCAN", "program": "our DFT code", "energy_above_hull_meV_per_atom": 31, "magnetic_order": "none"}, "run_times": {"this_property": ["Our DFT code, r²SCAN single point with Bader charges (7 atoms, 672 k-points): 16 s on 16 vCPUs (AMD EPYC)."]}}